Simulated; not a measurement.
{"formula": "LuTaO4", "space_group": "I4_1/a", "property": "point defect", "of": {"defect": "Mn on Ta's site"}, "method": {"name": "r²SCAN supercell at one k-point, searched from several starting structures in PBEsol, corrected for its size, and set against HSE06's band edges", "program": "VASP 6.6.1, with our DFT code for the band edges and the permittivity, and pydefect 0.10.1 for the correction", "known_error": "Twenty-nine levels of Ti to Cu, nearly all in tetrahedral semiconductors, were 0.2 eV from measured ones on average, but both in gaps of over 3.5 eV were 0.8 too high; formation energies were 0.5 eV off for Schottky and Frenkel pairs, nearly all in halides, and a like calculation of neutral oxygen vacancies was 0.8 eV off."}, "notes": ["Charges from +2 to −4 were calculated, in a supercell of 60 atoms whose images lie 9.7 Å apart. There, at one mean-value k-point, away from Γ, VASP relaxed 34 defect structures with PBEsol, and then, with r²SCAN, the best at each charge that the defect held. A relaxation stops, often at its first step in the second functional, once it is predicted to gain under 4 meV more in the first or 8 meV in the second, and that gain is counted. One that runs out of steps may have up to 50 meV left. The size correction (after Kumagai and Oba) uses a static permittivity of 16 to 25 by axis.", "The band edges are HSE06's, by our DFT code, 6.0 eV apart. Aligned by the mean electrostatic potential, HSE06's valence-band top lies 0.73 eV below r²SCAN's, and its conduction-band bottom 0.43 eV above r²SCAN's, whose gap is 4.85 eV with the supercell's settings. These values leave out spin–orbit coupling, which narrows the ground state's gap by 0.05 eV. Unless it is said below, a deep level stays put while those edges move, so its depth changes by that edge's shift.", "Only the nearest neighbours are listed, so longer bonds may be left out.", "The remaining notes are on the crystal's structure and ground state.", "In a wide-gap oxide of Ti, V, Nb, Ta, Mo or W, the gap in r²SCAN is typically 0 to 15% below the measured edge of absorption, by our tests."], "caution": "Some of these results are doubtful; see the notes after them.", "values": {"stable_charges": null, "transition_levels": null, "formation_energy_with_fermi_level_at_valence_band_top_eV": null, "formation_energy_with_fermi_level_in_mid_gap_eV": null}, "structure": {"origin_choice": 2, "cell": {"a": 5.134, "c": 10.794}, "sites": [["Lu", "4a", 0, 0.25, 0.125], ["Ta", "4b", 0, 0.25, 0.625], ["O", "16f", 0.1848, 0.0007, 0.2834]], "relaxed_in": "r²SCAN", "starting_structure": "a guess, made by putting other elements into another crystal's structure, and relaxing or resizing it with learned potentials"}, "ground_state": {"method": "r²SCAN", "program": "our DFT code", "energy_above_hull_meV_per_atom": 14, "magnetic_order": "none"}, "notes_on_the_results": {"notes": ["The defect's levels aren't settled, since at a charge of −4 the whole cell rearranged. Started from the same rearrangement, the perfect supercell gains nothing that matters in PBEsol, so the rearrangement is the defect's own, and reaches too far for this cell.", "The study goes on without counting those runs of the defect, so none of the numbers below is settled. That leaves no calculated state at a charge of −4, though one there may be stable. It may lie far lower, so any formation energy below may be far too high, and any charge beyond those that were calculated is a guess. As the Fermi level rises through the gap, the defect's charge goes from +2 to +1, then 0, then −1, then −2, then −3. (+2/+1) lies 0.76 eV above the valence-band top and 5.25 eV below the conduction-band bottom. (+1/0) lies 1.25 eV above the valence-band top and 4.76 eV below the conduction-band bottom. (0/−1) lies 2.61 eV above the valence-band top and 3.40 eV below the conduction-band bottom. (−1/−2) lies 2.92 eV above the valence-band top and 3.09 eV below the conduction-band bottom. (−2/−3) lies 3.22 eV above the valence-band top and 2.79 eV below the conduction-band bottom.", "At a charge of +2, it has 4 O at 1.63 Å, where Ta had 4 O at 1.88 Å. At a charge of +1, with one unpaired electron and 93% of the atoms' spin on one Mn, it has 4 O at 1.67 Å, where Ta had 4 O at 1.88 Å. At a charge of 0, with two unpaired electrons and 92% of the atoms' spin on one Mn, it has 4 O at 1.72 Å, where Ta had 4 O at 1.88 Å. At a charge of −1, with three unpaired electrons and 94% of the atoms' spin on one Mn, it has 4 O at 1.80 to 1.86 Å, where Ta had 4 O at 1.88 Å. At a charge of −2, with four unpaired electrons and 95% of the atoms' spin on one Mn, it has 4 O at 1.87 to 2.01 Å, where Ta had 4 O at 1.88 Å.", "Formation energy, not settled: 0.93 eV with the Fermi level in mid-gap (−0.60 eV at the valence-band top and −7.87 eV at the conduction-band bottom), under the conditions of growth that favour the defect most, with chemical potentials, counted from the elements at 0 K, of −4.27 eV for Mn and −8.67 eV for Ta, in equilibrium with O₂ gas at 1000 K and 1 bar and solid Lu₂Mn₂O₇ from the Materials Project. Where the energy is below zero, the defect would form until it had moved the Fermi level.", "At a charge of −1 the defect can capture an electron from the conduction-band bottom, which frees 3.09 eV. Its luminescence isn't settled, since its levels aren't, so these numbers are only for information. The atoms then move, by 8.2 amu^½ Å in mass-weighted distance, and give 1.60 eV to phonons, so the emission peaks at 1.49 eV. Of that relaxation, 0.53 eV is the correction for the cell's size, mostly for the ions' polarisation beyond it. The motion and its forces are only those within the cell. By the forces that set off that motion, the phonons' mean energy is 69 meV, and so the Huang–Rhys factor is 23. That makes the band 0.78 eV wide at half its height in the cold, and 0.84 eV at 300 K. The two states' parabolas cross 0.35 eV up, which is the classical barrier to capture without light. Any error in HSE06's gap passes into these energies.", "At a charge of −4 at least one starting structure didn't settle, or rearranged the whole cell, and is left out. Where Mn has a partly filled d or f shell, its levels are less sure, since r²SCAN misplaces such a shell.", "These further numbers aren't settled. A state at a charge of −4 isn't counted, since the whole cell rearranged. If it is counted, then by r²SCAN's own states, at +2, +1, 0, −1, −2, −3 and −4, the uncounted state at a charge of −4 misses being stable by 3.02 eV.", "The remaining notes are on the crystal's structure and ground state.", "The crystal lies 14 meV per atom above another structure of this formula, one from the Materials Project in space group P2/c."]}, "run_times": {"this_property": ["Our DFT code, r²SCAN single point (12 atoms, 75 k-points): 9 s on 4 vCPUs (Intel Xeon).", "Our DFT code, HSE06 single point with band energies (12 atoms, 32 k-points, bands at 2 k-points): 15 s on 16 vCPUs (AMD EPYC).", "Our DFT code, r²SCAN single point with band energies (12 atoms, 128 k-points, bands at 4 k-points): 12 s on 4 vCPUs (Intel Xeon).", "Our DFT code, r²SCAN DFPT Γ-point phonons, permittivity and Born charges with their ground state (12 atoms, 75 k-points, further k-points of its own for the field's response): 17 s on 16 vCPUs (AMD EPYC).", "pydefect, finite-size charge corrections, 36 runs: 2 to 3 s each on 4 vCPUs, summing to 83 s.", "Its runs, timed or not, include those on the perfect crystal, and any on an element, but not those behind its hull of competing phases."]}}